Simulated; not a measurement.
{"formula": "Li3TiV3O8", "space_group": "C2/m", "property": "magnetocrystalline anisotropy and orbital moments", "method": {"name": "r²SCAN with spin–orbit coupling, in the projected form, by second variation, without the spins' canting", "program": "dft", "known_error": "Our tests hardly cover such a crystal, and so don't give its error. r²SCAN has no unique form for spins that can tilt. On 60 random magnets with small cells, in the DFT code but with older PAW data and coarser k-meshes, the spin–orbit part in its multicollinear form, which we trust less, differed from the projected form's by a median of 21%, and had the other sign for 6."}, "notes": ["These values belong to the calculated collinear order, which may well not be the real one, and another order would have others.", "The remaining notes are on the crystal's structure and ground state.", "In our tests on oxides, the gap in r²SCAN with a U missed measured ones by 0.5 eV on average, and was about as often too wide as too narrow.", "r²SCAN+U can choose the wrong magnetic order, or give one to a crystal that really has none.", "With a U, an order of the d orbitals can distort a crystal far more than it really does."], "caution": "Some of these results are doubtful; see the notes after them.", "values": {"anisotropy_constant_MJ_per_m3": 0.13, "anisotropy_energy_meV_per_magnetic_atom": 0.04, "easy_axis": "b", "hard_axis": "[0.69 0 1]", "direction_is_clear_of_the_known_error": false, "spin_magnetisation_T": 0.16, "orbital_moments_μB": {"spins along b": {"V2": -0.036, "V1": -0.037}, "spins along [−0.29 0 1]": {"V2": -0.033, "V1": -0.031}}}, "structure": {"cell": {"a": 10.249, "b": 5.852, "c": 5.905, "beta": 124.61}, "sites": [["Li", "2a", 0, 0, 0], ["Li", "4e", 0.25, 0.25, 0], ["Ti", "2c", 0, 0, 0.5], ["V", "2d", 0, 0.5, 0.5], ["V", "4f", 0.25, 0.25, 0.5], ["O", "4i", 0.2333, 0, 0.7171], ["O", "4i", 0.2529, 0, 0.2696], ["O", "8j", 0.0052, 0.2434, 0.2807]], "relaxed_in": "r²SCAN+U (U = 1.4 eV on Ti and 1 eV on V)", "starting_structure": "a calculated one from the Materials Project"}, "ground_state": {"method": "r²SCAN+U", "program": "dft", "energy_above_hull_meV_per_atom": 37, "magnetic_order": "ferrimagnetic", "kind_of_order_is_decided_in_this_method": false}, "notes_on_the_results": {"notes": ["In the calculated order, spins are parallel out to 2.93 Å, and opposed in all of the V1–V2 pairs at 2.95 Å. An element's sites are numbered as they come in the structure. The real crystal's pattern can be another.", "These values may be far off, even in sign, since it is an insulator whose V has 2 of one spin's d orbitals, and none of the other's, over 80% full.", "Spin–orbit coupling is added to the collinear state by second variation. In r²SCAN the spin moments within atomic spheres are V2 1.46, V1 −1.44 μB. This calculation leaves out the U, so its moments and gap differ from the ground state's. Without spin–orbit coupling, and on a rough k-mesh, the gap is about 0.4 eV.", "The easiest direction comes out as b. Spins along [−0.29 0 1] cost 0.0400 meV per magnetic atom more, and along [0.69 0 1], the hardest, 0.1303. The barrier between the first two is K = 0.132 MJ/m³. K is less than semilocal functionals usually miss by in an insulator, so which direction is easier isn't settled.", "In meV per magnetic atom, the energy along [−0.29 0 1] less that along b is made of +0.0240 from spin–orbit coupling in second variation and +0.0160 from the dipolar fields between the atoms (without a sample's shape). Half the change in each element's spin–orbit energy is Li +0.0000, Ti −0.0005, V +0.0234, O +0.0011. That splits what two elements cause together equally between them, and would add up to the first part if second order were exact.", "Orbital moments are means over a site's atoms, projected on orthogonalised (Löwdin) atomic orbitals, in second variation, and positive where parallel to the atom's spin.", "The anisotropy field 2|K|/M would be 2.07 T and the hardness 2.54, but no field, magnetic hardness or energy product is given as a value, since K's sign isn't settled.", "The dipolar part is summed over the spin density of the run without spin–orbit coupling. It leaves out each atom's field on itself, taking an atom to be all the points that lie nearest to it. With touching spheres as the atoms, it would be +0.0156 meV per magnetic atom, in place of +0.0160.", "In its projected form, r²SCAN sees the spin density only along the direction that is being tested, so a tilt of the spins away from that direction has no exchange field. Symmetry lets the spins cant when they lie along some of these directions. The projected form leaves out the energy of that canting, which can exceed the whole anisotropy, and reverse its sign. Second variation in the multicollinear form, which includes canting but can also give an ion a false anisotropy, above all one of spin ½, would make the whole energy along [−0.29 0 1] less that along b +0.0179 meV per magnetic atom, in place of +0.0400.", "The finest k-mesh has 1,000 points, with a smearing of 0.05 eV. The directions are compared by their free energies at that smearing. The PAW data and the cutoff, of 594 eV, are the defaults of the DFT code.", "The anisotropy is for 0 K, and includes the dipolar energy. We haven't tested the orbital moments against measurements. The anisotropy belongs to the distorted crystal, and can be quite different in space group R-3m, with which the relaxation began.", "The remaining notes are on the crystal's structure and ground state.", "The crystal's structure is within 0.1 Å of space group R-3m.", "The crystal's relaxation began in space group R-3m with 15 atoms in the primitive cell, and didn't keep that symmetry.", "The magnetic order is undecided, since the lowest states are too close to rank with confidence.", "The gap depends on the order: in r²SCAN+U and on the same k-points, another state, with opposed spins and no net moment, has a gap that is 0.07 eV wider.", "Against the structure on which the magnetic orders were first compared, the lowest one's relaxation shifts atoms by up to 0.04 Å."]}, "run_times": {"this_property": ["r²SCAN single point (15 atoms, 5×5×5 k-mesh, spin-polarised): 21 s on 4 vCPUs (Intel Xeon).", "NumPy and SciPy, dipolar sum over the spin density: 8 s on 4 vCPUs (Intel Xeon).", "r²SCAN single point with force-theorem magnetic anisotropy, continued from the converged state, 2 runs (15 atoms, 5×5×5 k-mesh, 10×10×10 k-mesh for the non-self-consistent bands, spin-polarised): 2.6 to 4.2 min each on 4 vCPUs (Intel Xeon).", "Together these used 29 vCPU-minutes."]}}